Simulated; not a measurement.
{"material": "amorphous SiO₂/largely crystalline HfO₂ with an oxide layer of 50% Ce and 50% Mg", "family": "dipole layers between amorphous silica and largely crystalline hafnia", "design": {"dopant": "Ce", "codopant": "Mg", "share": 50}, "added_cations_1e14_per_cm2": {"Ce": 3.63, "Mg": 3.63}, "method": "Learned potentials made this structure. NEP89 quenched the two films, and PET-MAD relaxed them, and then, with every mass set to 25 u, melted the middle of the stack at 5000 K, held it at 3200 K for 4.5 ps, cooled it to 1400 K in 9 ps and then to 100 K, and relaxed it. r²SCAN at 500 eV (PAW, Γ point, dipole correction) then relaxed it for up to 12 steps, towards 0.12 eV/Å. Atoms tagged 0 stayed where the potentials put them, and those tagged 2 moved as one body. The undoped stacks' and crystalline oxides' values were calculated beforehand in the DFT code, with the same PAW files. A threshold shift is the vacuum step of a blank, which is the same stack with a layer of HfO₂, less this stack's.", "check_against_measurements": "This method missed its check: for six elements, differences between mean shifts were 0.32 V off, where 0.25 was allowed and predicting no change gives 0.44. That supports a large change's direction, and not its size. The other quantities are unchecked. No measured shift was compared for Ce.", "limits": "There is no silicon channel, gate metal or fixed charge, and the layer was put at the interface by hand. The potentials have no explicit long-range electrostatics. PET-MAD's energies favour large dipoles more than r²SCAN's do, so it probably exaggerates differences between layers. The slab's free faces can set its gap. The melt's height is fixed by an assumed volume for each oxide, which the added thickness mostly repeats.", "note": "This is one small glass. Its step scatters from glass to glass by 0.6 to 1.2 V, depending on the layer, so only the mean of many is a prediction. A state's shares are as the DFT code divides it among the atoms, and another division would give other shares.", "zero_of_the_shifts": "The blank only adds HfO₂ to HfO₂, which should shift nothing, yet its vacuum step lies 0.26 ± 0.05 V from that of the stack with no layer, for an unknown cause. So the zero of these shifts is unsure by about that much, and those from the blank were mostly more negative than the measured ones.", "threshold_shift_of_all_cells_V": {"mean": -0.422, "standard_error": 0.064, "cells": 125, "mean_from_the_stack_with_no_layer": -0.147}, "r2SCAN": {"vacuum_step_hafnia_less_silica_eV": -1.683, "slab_gap_eV": 1.799, "highest_filled_state_shares": {"O": 0.92, "Si": 0.0, "Hf": 0.05, "Ce": 0.02, "Mg": 0.01}, "lowest_empty_state_shares": {"O": 0.04, "Si": 0.0, "Hf": 0.0, "Ce": 0.96, "Mg": 0.0}, "threshold_shift_V": 0.332, "largest_force_left_eV_per_angstrom": 0.069, "dopants": {"Ce": {"effective_coordination_number": 4.17, "oxygen_bond_angstrom": 2.17, "share_of_its_oxygens_on_Si": 0.67, "share_of_its_oxygens_on_Hf": 0.13}, "Mg": {"effective_coordination_number": 3.91, "oxygen_bond_angstrom": 1.959, "share_of_its_oxygens_on_Si": 0.5, "share_of_its_oxygens_on_Hf": 0.36}}, "Si_O_Si_bridges": 41, "oxygens_on_one_Si": 14, "O_O_bonds": 0}, "structure_from_the_learned_potentials": {"cell_angstrom": [10.5, 10.5, 29.0], "elements": "O O O O Si O O Si O Si O Si O O O O O Si Si O O Si Si Si O Si O O O Si O O O Si Si O O O Si O Si O O Si O Si O O Si O O O O O Si O O O O O O Si O Si Si O O O Si O O Si O O Hf O O O O O Hf O Hf Hf O O O Hf Hf O Hf Hf O O Hf Hf O O O O O O O O O Hf O O Hf Hf O O O O O O O Hf O O O Hf Hf Hf O Hf Hf O O O Hf O O O Hf O O O Hf O Hf O Hf O O Ce O O O O O Ce O O O Mg O Mg Ce O Ce O Mg Mg", "tags": "11101010110011101010101001111111010100000111000000000001100111001111000111221212221211212222211111112212122121221211212111211122221221122111212211111111111111111111", "positions_angstrom": [[2.453, 5.16, 11.727], [7.875, 8.43, 9.808], [1.447, 10.269, 12.213], [5.884, 2.443, 5.746], [0.154, 9.75, 11.457], [0.564, 1.267, 5.661], [7.512, 1.728, 12.854], [8.22, 1.629, 8.546], [8.732, 6.103, 9.785], [2.84, 5.988, 10.411], [4.979, 0.571, 7.512], [3.121, 4.092, 7.929], [7.407, 9.984, 11.73], [3.054, 9.061, 9.447], [4.35, 6.592, 13.476], [8.508, 2.124, 5.507], [6.026, 8.745, 14.174], [9.2, 8.319, 6.124], [1.575, 8.427, 9.231], [8.0, 7.351, 5.518], [5.517, 0.973, 10.041], [5.835, 0.018, 8.765], [8.098, 8.561, 11.394], [1.862, 1.843, 9.024], [3.276, 1.653, 5.878], [4.281, 8.025, 9.223], [8.187, 1.817, 10.168], [3.221, 4.913, 9.281], [9.864, 5.731, 12.219], [10.086, 4.828, 13.562], [7.489, 4.614, 11.67], [0.462, 9.381, 9.898], [7.012, 6.582, 7.794], [8.459, 5.789, 11.378], [3.934, 6.487, 6.416], [1.604, 6.956, 9.942], [9.583, 1.3, 7.743], [5.411, 6.386, 5.722], [4.66, 1.943, 6.696], [0.157, 7.94, 5.474], [6.974, 6.236, 6.193], [9.698, 0.589, 11.77], [3.054, 1.822, 10.182], [1.445, 4.569, 15.95], [1.915, 0.639, 7.932], [9.534, 1.0, 6.14], [1.792, 3.168, 8.061], [2.84, 7.321, 5.557], [8.152, 7.243, 8.755], [7.395, 0.229, 8.358], [2.162, 9.77, 5.671], [4.149, 7.168, 7.858], [7.429, 4.682, 5.875], [3.195, 5.057, 6.641], [1.643, 8.293, 6.054], [4.283, 0.647, 12.302], [4.183, 6.967, 10.456], [9.048, 9.944, 5.872], [7.467, 2.858, 7.788], [7.607, 7.148, 12.04], [4.84, 3.107, 11.697], [8.114, 0.985, 11.58], [4.41, 3.12, 7.785], [1.981, 0.748, 6.286], [4.468, 1.686, 11.054], [0.602, 1.938, 10.001], [5.562, 8.97, 9.074], [10.387, 3.298, 13.07], [7.337, 3.072, 6.18], [9.196, 7.953, 7.726], [1.437, 8.235, 7.651], [3.778, 0.972, 13.853], [2.294, 0.834, 17.788], [0.494, 8.629, 19.888], [2.234, 0.558, 23.098], [0.481, 6.956, 23.522], [5.5, 3.558, 17.72], [2.237, 9.804, 21.514], [7.542, 8.736, 19.748], [5.735, 9.812, 21.51], [9.233, 0.559, 23.096], [5.734, 7.285, 21.711], [9.287, 10.108, 19.371], [5.734, 0.561, 23.094], [6.154, 6.445, 18.497], [5.724, 4.4, 14.214], [5.734, 2.035, 21.704], [7.521, 2.16, 18.099], [7.485, 8.398, 21.994], [7.485, 4.516, 23.467], [5.734, 5.811, 23.099], [0.486, 3.144, 21.996], [3.985, 4.515, 23.47], [0.413, 3.354, 19.759], [7.57, 7.887, 17.653], [0.602, 2.077, 18.068], [0.52, 3.209, 16.169], [7.532, 0.776, 19.631], [2.33, 3.319, 18.01], [3.992, 3.394, 19.901], [0.484, 4.514, 23.467], [9.235, 7.28, 21.701], [0.571, 0.631, 19.598], [7.487, 6.958, 23.521], [4.339, 7.22, 16.067], [7.485, 3.148, 21.993], [2.234, 7.277, 21.708], [9.3, 1.088, 17.851], [3.983, 8.396, 21.998], [9.3, 4.76, 19.398], [7.484, 9.766, 23.469], [0.483, 9.764, 23.464], [7.409, 3.697, 19.752], [2.234, 2.027, 21.706], [7.646, 9.642, 16.3], [4.039, 8.667, 19.854], [3.982, 6.957, 23.526], [5.578, 4.773, 19.328], [9.235, 2.03, 21.706], [0.574, 5.929, 19.722], [3.749, 5.836, 19.078], [2.158, 4.711, 19.396], [3.984, 3.147, 21.996], [4.239, 7.495, 17.942], [5.707, 8.887, 17.833], [2.27, 9.898, 19.366], [2.234, 5.807, 23.099], [5.734, 4.563, 21.512], [3.984, 1.707, 23.522], [3.986, 9.765, 23.471], [3.935, 2.033, 18.31], [7.483, 1.708, 23.519], [9.232, 9.808, 21.511], [2.237, 8.318, 17.985], [5.787, 10.097, 19.424], [9.235, 4.557, 21.51], [0.484, 1.705, 23.525], [1.224, 5.644, 17.206], [0.399, 7.344, 18.257], [8.953, 6.407, 18.381], [9.234, 5.81, 23.093], [9.065, 3.607, 17.82], [0.485, 8.393, 21.993], [2.236, 4.556, 21.515], [5.018, 1.646, 14.733], [6.48, 6.557, 14.259], [3.961, 0.666, 19.739], [2.702, 2.209, 13.62], [7.439, 6.813, 16.005], [0.924, 5.245, 14.487], [9.641, 8.584, 11.924], [3.549, 4.656, 13.515], [7.446, 2.306, 16.04], [9.514, 8.776, 17.814], [3.014, 4.315, 15.607], [9.043, 3.48, 15.831], [5.696, 1.061, 17.876], [4.029, 8.348, 14.503], [1.147, 1.985, 12.069], [8.784, 4.841, 14.503], [6.792, 0.126, 14.872], [3.389, 10.122, 14.572], [5.687, 3.211, 15.742], [6.525, 3.381, 12.643]]}, "structure_after_r2SCAN": {"cell_angstrom": [10.5, 10.5, 29.0], "elements": "O O O O Si O O Si O Si O Si O O O O O Si Si O O Si Si Si O Si O O O Si O O O Si Si O O O Si O Si O O Si O Si O O Si O O O O O Si O O O O O O Si O Si Si O O O Si O O Si O O Hf O O O O O Hf O Hf Hf O O O Hf Hf O Hf Hf O O Hf Hf O O O O O O O O O Hf O O Hf Hf O O O O O O O Hf O O O Hf Hf Hf O Hf Hf O O O Hf O O O Hf O O O Hf O Hf O Hf O O Ce O O O O O Ce O O O Mg O Mg Ce O Ce O Mg Mg", "tags": "11101010110011101010101001111111010100000111000000000001100111001111000111221212221211212222211111112212122121221211212111211122221221122111212211111111111111111111", "positions_angstrom": [[2.461, 5.164, 11.723], [7.874, 8.426, 9.806], [1.455, 10.211, 12.221], [5.884, 2.443, 5.746], [0.161, 9.719, 11.45], [0.564, 1.267, 5.661], [7.539, 1.709, 12.834], [8.22, 1.629, 8.546], [8.764, 6.093, 9.739], [2.844, 5.989, 10.404], [4.979, 0.571, 7.512], [3.121, 4.092, 7.929], [7.427, 9.965, 11.729], [3.05, 9.06, 9.452], [4.473, 6.531, 13.346], [8.508, 2.124, 5.507], [6.114, 8.706, 14.081], [9.2, 8.319, 6.124], [1.576, 8.42, 9.225], [8.0, 7.351, 5.518], [5.531, 0.971, 10.046], [5.835, 0.018, 8.765], [8.108, 8.538, 11.386], [1.862, 1.843, 9.024], [3.276, 1.653, 5.878], [4.278, 8.026, 9.217], [8.193, 1.805, 10.17], [3.223, 4.902, 9.286], [9.91, 5.707, 12.124], [10.12, 4.822, 13.474], [7.525, 4.58, 11.594], [0.452, 9.366, 9.89], [7.012, 6.582, 7.794], [8.491, 5.757, 11.314], [3.934, 6.487, 6.416], [1.604, 6.952, 9.938], [9.583, 1.3, 7.743], [5.411, 6.386, 5.722], [4.66, 1.943, 6.696], [0.157, 7.94, 5.474], [6.974, 6.236, 6.193], [9.72, 0.564, 11.76], [3.058, 1.81, 10.173], [1.485, 4.574, 15.835], [1.915, 0.639, 7.932], [9.534, 1.0, 6.14], [1.792, 3.168, 8.061], [2.84, 7.321, 5.557], [8.152, 7.243, 8.755], [7.395, 0.229, 8.358], [2.162, 9.77, 5.671], [4.149, 7.168, 7.858], [7.429, 4.682, 5.875], [3.195, 5.057, 6.641], [1.643, 8.293, 6.054], [4.263, 0.616, 12.281], [4.186, 6.964, 10.448], [9.048, 9.944, 5.872], [7.467, 2.858, 7.788], [7.638, 7.103, 11.995], [4.824, 3.072, 11.71], [8.143, 0.959, 11.567], [4.41, 3.12, 7.785], [1.981, 0.748, 6.286], [4.46, 1.656, 11.043], [0.608, 1.92, 10.009], [5.558, 8.974, 9.078], [10.411, 3.274, 13.039], [7.337, 3.072, 6.18], [9.196, 7.953, 7.726], [1.437, 8.235, 7.651], [3.789, 0.914, 13.846], [2.384, 0.84, 17.631], [0.572, 8.672, 19.736], [2.304, 0.613, 22.938], [0.552, 7.012, 23.363], [5.594, 3.581, 17.578], [2.308, 9.86, 21.354], [7.611, 8.774, 19.596], [5.805, 9.867, 21.351], [9.303, 0.615, 22.936], [5.805, 7.34, 21.552], [9.367, 10.148, 19.215], [5.804, 0.617, 22.935], [6.222, 6.484, 18.386], [5.806, 4.363, 14.132], [5.804, 2.09, 21.545], [7.591, 2.187, 17.97], [7.556, 8.454, 21.834], [7.555, 4.572, 23.308], [5.804, 5.867, 22.94], [0.556, 3.2, 21.836], [4.056, 4.571, 23.311], [0.472, 3.389, 19.582], [7.645, 7.91, 17.532], [0.708, 2.075, 17.923], [0.566, 3.214, 16.047], [7.605, 0.804, 19.481], [2.4, 3.329, 17.864], [4.065, 3.429, 19.743], [0.554, 4.57, 23.308], [9.305, 7.335, 21.542], [0.661, 0.664, 19.451], [7.558, 7.014, 23.362], [4.432, 7.17, 15.934], [7.555, 3.204, 21.834], [2.304, 7.333, 21.548], [9.385, 1.138, 17.718], [4.053, 8.452, 21.838], [9.366, 4.788, 19.236], [7.555, 9.822, 23.31], [0.553, 9.819, 23.305], [7.48, 3.719, 19.62], [2.305, 2.083, 21.547], [7.74, 9.65, 16.209], [4.114, 8.704, 19.7], [4.052, 7.013, 23.366], [5.649, 4.802, 19.178], [9.306, 2.086, 21.547], [0.65, 5.964, 19.582], [3.819, 5.849, 18.907], [2.222, 4.741, 19.234], [4.054, 3.203, 21.836], [4.309, 7.512, 17.793], [5.766, 8.917, 17.673], [2.35, 9.918, 19.205], [2.304, 5.863, 22.94], [5.804, 4.618, 21.353], [4.054, 1.763, 23.362], [4.056, 9.821, 23.312], [4.013, 2.053, 18.167], [7.553, 1.764, 23.36], [9.302, 9.863, 21.352], [2.315, 8.334, 17.836], [5.853, 10.123, 19.264], [9.305, 4.612, 21.35], [0.554, 1.761, 23.366], [1.273, 5.642, 17.088], [0.472, 7.374, 18.124], [9.028, 6.459, 18.278], [9.304, 5.866, 22.934], [9.063, 3.676, 17.643], [0.555, 8.449, 21.834], [2.307, 4.612, 21.355], [5.029, 1.61, 14.696], [6.576, 6.504, 14.167], [4.028, 0.7, 19.594], [2.687, 2.13, 13.653], [7.518, 6.798, 15.92], [0.943, 5.26, 14.392], [9.647, 8.559, 11.933], [3.649, 4.597, 13.427], [7.516, 2.254, 15.9], [9.604, 8.81, 17.678], [3.05, 4.322, 15.492], [9.094, 3.436, 15.672], [5.768, 1.083, 17.737], [4.119, 8.28, 14.36], [1.187, 1.934, 12.067], [8.804, 4.85, 14.394], [6.822, 0.089, 14.778], [3.448, 10.042, 14.545], [5.777, 3.167, 15.635], [6.566, 3.35, 12.566]]}, "run_times": ["melt and quench of 2 cells with the learned potential PET-MAD, 64 runs (164 atoms): 2,116 to 5,305 s each on 4 vCPUs (AMD EPYC, Intel Xeon).", "r²SCAN relaxation, 128 runs (164 atoms): 418 to 20,547 s each on 16 vCPUs (AMD EPYC, Intel Xeon).", "HSE06 single point, 4 runs (164 atoms): 503 to 865 s each on 16 vCPUs (AMD EPYC, Intel Xeon)."]}